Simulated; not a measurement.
{"fragment": "H", "formula": "H", "covered_by": "Cl*, 7 in the cell, or 7.0 a nm²", "face": "Rh(111)", "about": "Part of a network of reactions for the thermal atomic layer deposition of Rh on itself. The slab was cut from the crystal at rev-vdW-DF2's lattice (a = 3.811 Å), and is 6.6 Å thick, with its lowest 50% of atoms held. In rev-vdW-DF2's tests of this slab with Cl, CO and an adatom, a finer k-mesh than the energies' moved an energy of adsorption by up to 0.01 eV (0.6%), a wider cell (where the site was the same) by 0.04 eV (2.1%), and more held layers by 0.06 eV (3.0%), where the percentages are of those energies' mean size. The clean slab has no moment in rev-vdW-DF2, but r²SCAN+rVV10 has a magnetic state that is 3 meV an atom lower, which isn't used.", "method": "Plane-wave PAW DFT in our DFT code. rev-vdW-DF2 made the structures and vibrations, from starts that learned potentials proposed, and r²SCAN+rVV10, optB88-vdW and RPBE are single points on those structures. optB88-vdW is close kin to rev-vdW-DF2, so their agreement shows little. RPBE has no dispersion, so it binds large fragments too weakly, to the slab and to each other. A star marks what is adsorbed. Energies are electronic, with no zero-point energy unless they say so. PET-MAD ran with D3 dispersion. The slab is Rh64, with its lowest 32 atoms held, in a cell of 1.01 nm² by 22.5 Å, with a dipole correction. Its k-mesh is 2×2 shifted for structures and 3×3 shifted for energies, which are extrapolated from a Gaussian smearing of 0.2 eV. Each energy had a search for lower electronic states. rev-vdW-DF2's also tested for a magnet, and the other methods have spin only where it found one. In a bond or a structure the slab's atoms are marked (s) and the layer's (l), and z is from the slab's highest atom under the layer alone. Atoms count as bonded within 1.22 times the sum of their covalent radii plus 0.1 Å, and hollows of different stacking aren't told apart. Wavenumbers are with the slab held still, so by the reduced mass the stretch of a bond to one of its atoms is too low, by up to about half where that atom is much the lighter. The layer is held still too, so the stretch of a heavy atom's bond to one of its light atoms can be several times too low. The layer's copies are spectators, and whatever the equation names is added to them. Every structure has that same count, which stay whole on the slab but are arranged anew, and its energy is taken against the layer alone, as its own search arranged it, which needn't be the lowest way. What is added can squeeze the spectators into the rest of a small cell, which can cost more than on a wide face at this coverage. Only a metal atom that is added, bare or in a complex, may bond to spectators, and not if one of its ligands is their like. Any other bond to one counts as another species, and so as another step. Whether such a layer would form, or last at a process's temperature, isn't tested here.", "the_layer_alone_in_rev-vdW-DF2": {"copies_by_their_bonds": {"Cl to 2 Rh": 5, "Cl to 3 Rh": 2}}, "known_errors": ["Against 9 binding energies of H, O and small molecules on Ru, Rh and Ir, derived from measurements, the mean absolute error was 0.33 eV (29% of the mean size) in rev-vdW-DF2, 0.49 (43%) in r²SCAN+rVV10, 0.33 (29%) in optB88-vdW and 0.29 (25%) in RPBE. In rev-vdW-DF2, all of them were too strong. RPBE's error is mostly that of NH₃ and two alkanes, which it binds too weakly or not at all. In rev-vdW-DF2, 7 differences between them of over 0.2 eV (0.61 on average) were 25% off, and 100% had the right sign. So rev-vdW-DF2 missed our pass mark (0.2 eV and 25%, with differences under 50% off and 85% right in sign). Trends between faces are barely tested. No measured case had a halogen, a precursor or a large ligand, or was on Mo or a compound.", "That check is of clean faces. Among spectators only two values were checked, water's binding among O on Ru and CO's barrier to burning among O on Rh (with 0.44 of a layer, against the measured 0.5), and the mean absolute error was 0.18 eV (20% of the mean size) in rev-vdW-DF2, 0.33 (37%) in r²SCAN+rVV10, 0.18 (21%) in optB88-vdW and 0.27 (30%) in RPBE. These are too few for a pass.", "A lower arrangement may exist. A fragment that is no step's reactant has seldom had such a start.", "Of 161 random states and tops on covered faces, a search twice as long from another seed found one lower by over 0.1 eV for 29 (18%), by 1.12 eV at most, and only a higher one for 25. It found one for 1 of the 2 that had none.", "In 14 random cases with no spin in the narrower cells, VASP's r²SCAN+rVV10 gave the saddles' heights over their two ends within 0.008 eV of this program's on average (1.0% of their mean size), and 0.04 eV at worst."], "search": "The learned potential PET-MAD relaxed 56 starts, and then 32 changes to the lowest. Another learned potential relaxed the lowest again. DFT relaxed 5 of the proposed structures.", "reaction": "0.5 H2(g) → H*", "its_energy_eV": {"covered": {"rev-vdW-DF2": -0.24, "r²SCAN+rVV10": -0.34, "optB88-vdW": -0.18, "RPBE": -0.08, "range": "0.26 eV, 124% of their mean size (0.16 eV without RPBE)", "signs": "agree"}, "clean": {"rev-vdW-DF2": -0.52, "r²SCAN+rVV10": -0.64, "optB88-vdW": -0.46, "RPBE": -0.37}}, "rise_from_the_clean_face_eV": {"rev-vdW-DF2": 0.28, "r²SCAN+rVV10": 0.3, "optB88-vdW": 0.28, "RPBE": 0.29, "range": "0.02 eV, 7% of their mean size (0.02 eV without RPBE)", "signs": "agree"}, "in_rev-vdW-DF2": {"bonded": "H to 3 Rh", "bonded_on_the_clean_face": "H to 3 Rh", "bonds_to_the_slab_Å": {"H1–Rh(s)": [1.8, 1.83, 1.83]}, "bader_charge_e": -0.12, "work_function_eV": {"the_layer_alone": 5.65, "with_it": 5.73}, "wavenumbers_cm-1": "828 907 1153", "to_the_nearest_spectators_Å": ["H1–Cl(l) 3.03", "H1–Cl(l) 3.03", "H1–Cl(l) 3.05"], "structure_Å": "H1 0.00 0.00 0.92; Rh(s) 0.03 -1.57 0.04; Rh(s) -1.37 0.83 0.04; Rh(s) 1.36 0.81 0.00; Cl(l) -0.64 -2.76 2.00; Cl(l) 1.32 2.56 1.86; Cl(l) -2.72 0.86 2.00"}, "run_times": ["a search for a fragment's layers with the learned potential PET-MAD (80 atoms): 1,320 s on 16 vCPUs (AMD EPYC).", "anneals by molecular dynamics, and relaxations with a learned potential, and not DFT (71 atoms): 82 s on one shared H100.", "relaxations with a learned potential, and not DFT, 2 runs (71 to 72 atoms): 1 to 2 s each on one shared H100.", "rev-vdW-DF2 relaxation of a slab in our DFT code, 9 runs (71 to 72 atoms): 32 to 88 s each on 16 vCPUs (AMD EPYC).", "rev-vdW-DF2 single point on a slab in our DFT code, with a search for lower electronic states, 3 runs (71 to 72 atoms): 17 to 310 s each on 16 vCPUs (AMD EPYC).", "a search for a fragment's poses with the learned potential PET-MAD (65 atoms): 43 s on 16 vCPUs (AMD EPYC).", "a search for a fragment's poses among spectators with the learned potential PET-MAD (72 atoms): 135 s on 16 vCPUs (AMD EPYC).", "r²SCAN+rVV10 single point on a slab in our DFT code, with a search for lower electronic states, 2 runs (71 to 72 atoms): 141 to 145 s each on 16 vCPUs (AMD EPYC).", "optB88-vdW single point on a slab in our DFT code, with a search for lower electronic states, 2 runs (71 to 72 atoms): 46 to 63 s each on 16 vCPUs (AMD EPYC).", "RPBE single point on a slab in our DFT code, with a search for lower electronic states, 2 runs (71 to 72 atoms): 30 to 42 s each on 16 vCPUs (AMD EPYC).", "rev-vdW-DF2 force constants of an adsorbate by finite differences in our DFT code (72 atoms): 69 s on 16 vCPUs (AMD EPYC)."]}